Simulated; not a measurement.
{"formula": "Ga2SiSe", "space_group": "I-42d", "property": "point defect", "of": {"defect": "Si on Ga's site"}, "method": {"name": "HSE06 supercell at one k-point, with the atoms held where r²SCAN left them after a search in PBEsol, and corrected for its size", "program": "VASP 6.6.1, with our DFT code for the band gap and the permittivities, and pydefect 0.10.1 for the correction"}, "notes": ["Charges from +1 to −1 were calculated, in a supercell of 48 atoms whose images lie 10.7 Å apart. There, at one mean-value k-point, away from Γ, VASP relaxed eleven defect structures with PBEsol, and then, with r²SCAN, the best at each charge that the defect held. A relaxation stops, often at its first step in the second functional, once it is predicted to gain under 4 meV more in the first or 8 meV in the second, and that gain is counted. One that runs out of steps may have up to 50 meV left. The size correction (after Kumagai and Oba) uses a static permittivity of 14.1 to 14.6 by axis.", "Only the nearest neighbours are listed, so longer bonds may be left out.", "The remaining notes are on the crystal's structure and ground state.", "The gap in r²SCAN is typically 20 to 30% too narrow, by our tests."], "caution": "Some of these results are doubtful; see the notes after them.", "values": {"host_band_gap_eV": 1.75, "stable_charges": [1, 0, -1], "transition_levels": [{"charges": "+1/0", "above_valence_band_eV": 1.62, "below_conduction_band_eV": 0.13}, {"charges": "0/-1", "above_valence_band_eV": 1.73, "below_conduction_band_eV": 0.03}]}, "structure": {"cell": {"a": 5.679, "c": 11.481}, "sites": [["Ga", "8d", 0.2233, 0.25, 0.125], ["Si", "4a", 0, 0, 0], ["Se", "4b", 0, 0, 0.5]], "relaxed_in": "r²SCAN", "starting_structure": "a calculated one from the Alexandria database"}, "ground_state": {"method": "r²SCAN", "program": "our DFT code", "energy_above_hull_meV_per_atom": 37, "magnetic_order": "none"}, "notes_on_the_results": {"notes": ["VASP then ran HSE06 on four of the defect's structures and on the perfect cell, with the atoms held. Those are the states that were stable in r²SCAN or might become so, and the hybrid hasn't tested any other charge. The valence-band top is the perfect cell's highest level, moved by r²SCAN's step from its k-point to the true top, and the gap of 1.8 eV is HSE06's by our DFT code.", "As the Fermi level rises through the gap, the defect's charge goes from +1 to 0, then −1. (+1/0) lies 1.62 eV above the valence-band top and 0.13 eV below the conduction-band bottom. (0/−1) lies 1.73 eV above the valence-band top and 0.03 eV below the conduction-band bottom.", "Counting from the valence-band top, the study from r²SCAN's energies, in the same gap, has (+1/0) at 1.50 eV; (0/−1) at 1.63 eV. That study's energy at a charge of 0 isn't plain r²SCAN's, whose self-interaction tends to spread a carrier. The trapped electron's energy is taken from its orbital, as calculated in the same structure without that carrier. Not all of that study's levels are settled.", "At a charge of +1, it has 2 Si at 2.34 Å and 2 Se at 2.43 Å, where Ga had 2 Si at 2.38 Å and 2 Se at 2.56 Å. At a charge of 0, with one unpaired electron and 48% of the atoms' spin on one Si and one Se, it has 2 Si at 2.35 Å and 2 Se at 2.47 to 2.60 Å, where Ga had 2 Si at 2.38 Å and 2 Se at 2.56 Å. At a charge of −1, it has 2 Si at 2.41 Å and 2 Se at 2.57 to 2.63 Å, where Ga had 2 Si at 2.38 Å and 2 Se at 2.56 Å, and lies 0.5 Å off the site.", "The charge 0 is stable by only 0.05 eV, which is within this method's error, so it may not be stable at all. The level (0/−1) lies so near the conduction-band bottom that the charge −1 may not be stable."], "on_the_method": {"known_error": "This sort of defect wasn't checked systematically, but donors' levels deeper than 0.1 eV were 0.3 eV from measured ones on average, and anion vacancies' 0.5 eV."}}, "run_times": {"this_property": ["Our DFT code, r²SCAN single point (8 atoms, 75 k-points): 6 s on 4 vCPUs (AMD EPYC).", "Our DFT code, HSE06 single point with band energies (8 atoms, 75 k-points, bands at 2 k-points): 37 s on 16 vCPUs (AMD EPYC).", "Our DFT code, r²SCAN single point with band energies (8 atoms, 5×5×5 k-mesh, bands at 4 k-points): 9 s on 4 vCPUs (AMD EPYC).", "Our DFT code, r²SCAN DFPT Γ-point phonons, permittivity and Born charges with their ground state (8 atoms, 147 k-points, further k-points of its own for the field's response): 42 s on 16 vCPUs (AMD EPYC).", "pydefect, finite-size charge corrections, 18 runs: 2 to 4 s each on 4 vCPUs, summing to 40 s.", "Its runs, timed or not, include those on the perfect crystal, and the semilocal search for the defect's structures."]}}